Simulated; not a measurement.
{"formula": "C12H8F12I2N2", "space_group": "P-1", "property": "relaxed structure and formation energy", "method": {"name": "r²SCAN+rVV10", "program": "dft", "known_error": "On molecular and organic crystals with hydrogen in our tests, none with a Hubbard U, it put 14 formation energies 0.1 eV per atom below their measured enthalpies, and made volumes 5% too small, on average. Its competing phases and elements may have used any of our builds. Put on one zero, their energies agreed within 0.13 meV per atom in nine of ten, but about one magnetic run in fifty ended in another state."}, "notes": ["The values with spin–orbit coupling rest on a further run, with no atom moved. All the others leave it out.", "The hull is built from a list of measured and predicted phases of these elements, in the same method. Most of those were relaxed by a learned potential and then loosely by DFT, which in a few left the potential's cell as it was.", "The formation energy leaves out zero-point energy, which matters with so much hydrogen.", "The cohesive energy is relative to free atoms, and not to free molecules.", "An organic compound can lie far above the hull and still keep, since its bonds change only over high barriers.", "The groups are judged by their atoms' distances, and leave out bonds to metals.", "A label such as C1 counts that element's sites, in the structure's order.", "The formation energy is relative to graphite, H₂ molecules, N₂ molecules, solid I₂ and F₂ molecules.", "Our list of phases has no other structure of this formula, so none was compared.", "In a crystal of molecules, the gap in r²SCAN+rVV10 was typically 35 to 45% narrower than by G₀W₀ in our tests.", "With spin–orbit coupling a gap in r²SCAN+rVV10 is usually too narrow, so it needn't be nearer the real one than the gap without."], "structure": {"cell": {"a": 5.194, "b": 6.682, "c": 13.685, "alpha": 74.67, "beta": 84.75, "gamma": 73.86}, "sites": [["C", "2i", 0.02, 0.29, 0.0964], ["C", "2i", 0.0323, 0.7369, 0.3245], ["C", "2i", 0.0617, 0.0356, 0.5405], ["C", "2i", 0.1518, 0.8329, 0.396], ["C", "2i", 0.2998, 0.1844, 0.0834], ["C", "2i", 0.3507, 0.0532, 0.0039], ["H", "2i", 0.2401, 0.9303, 0.0247], ["H", "2i", 0.2777, 0.1593, 0.9305], ["H", "2i", 0.3751, 0.0816, 0.157], ["H", "2i", 0.408, 0.309, 0.0621], ["N", "2i", 0.2031, 0.6237, 0.8941], ["I", "2i", 0.3496, 0.5729, 0.2359], ["F", "2i", 0.1003, 0.4016, 0.6203], ["F", "2i", 0.1421, 0.1036, 0.7381], ["F", "2i", 0.227, 0.1558, 0.4925], ["F", "2i", 0.2039, 0.8593, 0.6056], ["F", "2i", 0.2919, 0.9664, 0.339], ["F", "2i", 0.3194, 0.6696, 0.4587]], "relaxed_in": "r²SCAN+rVV10", "before_relaxation": {"source": "a measured one from the Crystallography Open Database", "space_group": "P-1", "cell": {"a": 5.318, "b": 7.037, "c": 13.415, "alpha": 75.86, "beta": 86.01, "gamma": 71.86}, "sites": [["C", "2i", 0.0281, 0.2902, 0.0969], ["C", "2i", 0.0465, 0.7374, 0.3224], ["C", "2i", 0.057, 0.0402, 0.5399], ["C", "2i", 0.155, 0.832, 0.3967], ["C", "2i", 0.3078, 0.184, 0.0842], ["C", "2i", 0.3543, 0.0567, 0.004], ["H", "2i", 0.263, 0.969, 0.019], ["H", "2i", 0.283, 0.143, 0.94], ["H", "2i", 0.38, 0.093, 0.148], ["H", "2i", 0.403, 0.274, 0.066], ["N", "2i", 0.1929, 0.6254, 0.8941], ["I", "2i", 0.3579, 0.5778, 0.2354], ["F", "2i", 0.0801, 0.3903, 0.6231], ["F", "2i", 0.1293, 0.1094, 0.7421], ["F", "2i", 0.2056, 0.155, 0.49], ["F", "2i", 0.2124, 0.8771, 0.6061], ["F", "2i", 0.2866, 0.9558, 0.3406], ["F", "2i", 0.3246, 0.6777, 0.4615]]}}, "values": {"formation_energy_eV_per_atom": -0.734, "energy_above_hull_meV_per_atom": 312, "cohesive_energy_eV_per_atom": 4.47, "band_gap_eV": 4.47, "gap_is_direct": false, "least_direct_gap_eV": 4.51, "density_g_per_cm3": 2.5, "volume_Å3_per_atom": 12.22, "magnetic_order": "none", "formation_energy_with_spin_orbit_eV_per_atom": -0.734, "band_gap_with_spin_orbit_eV": 4.22, "least_direct_gap_with_spin_orbit_eV": 4.29, "covalent_groups_of_non_metals_per_formula_unit": {"C6H8N2": 1, "C6F12I2": 1}, "dimensions_of_bonding": 0, "is_polar": false, "nearest_neighbours_Å": {"C–H": 1.09, "C–N": 1.15, "C–F": 1.34, "C–I": 2.17}, "neighbours": {"C1": "1 N at 1.15 Å and 1 C at 1.45 Å (N–C–C 179°)", "C2": "2 F at 1.34 and 1.35 Å (108° apart), 1 C at 1.55 Å and 1 I at 2.17 Å", "C3 and C4": "2 F at 1.34 to 1.35 Å (109° apart) and 2 C at 1.55 to 1.57 Å", "C5 and C6": "2 H at 1.09 Å (107 to 108° apart) and 2 C at 1.45 to 1.53 Å (C–C–C 110 to 114°)", "H1, H2, H3 and H4": "1 C at 1.09 Å", "N": "1 C at 1.15 Å", "I": "1 C at 2.17 Å", "F1, F2, F3, F4, F5 and F6": "1 C at 1.34 to 1.35 Å"}, "lowest_mixture_of_other_formulas": [{"formula": "NH4(HF)3F", "space_group": "R3c", "share_of_atoms": 0.381, "formation_energy_eV_per_atom": -1.365, "structure_is_from": "the Materials Project"}, {"formula": "C", "share_of_atoms": 0.282}, {"formula": "CF4", "space_group": "C2/c", "share_of_atoms": 0.258, "formation_energy_eV_per_atom": -2.036, "structure_is_from": "the Materials Project"}, {"formula": "I2", "share_of_atoms": 0.056}, {"formula": "N2", "space_group": "P4_2/mnm", "share_of_atoms": 0.024, "formation_energy_eV_per_atom": -0.047, "structure_is_from": "the Materials Project"}], "energy_above_that_mixture_meV_per_atom": 312}, "measured": ["Measured at 90 K: a = 5.318 Å, b = 7.037 Å, c = 13.415 Å, α = 75.86°, β = 86.01° and γ = 71.86° (Metrangolo et al., Chemical communications (Cambridge, England), 2004; COD 7102705). The relaxed volume is 4.9% smaller. In the measured cell, the relaxed fractional coordinates put every atom but H within 0.15 Å of its measured place, and every H within 0.33 Å. A measured place of H is often rough, above all where it was found with X-rays, which hardly see H and put it too near the atom that it is bonded to.", "Measured: volume 12.85 Å³/atom (90 K, diffraction)."], "notes_on_the_results": {"notes": ["DFT reaches this structure both by itself and after a learned potential has taken the relaxation's first steps. No distortion of lower symmetry was looked for, except any that an order of spins or orbitals brings, so the crystal may be unstable against one.", "The strongest bonds, judged by their lengths, form separate C₆I₂F₁₂ and C₆H₈N₂ groups, and the shortest contact between those is H–N at 2.35 Å. That joins two of one kind of part, and not parts of different kinds. Between atoms other than H it is F–F at 2.57 Å.", "No moments survive from a start with parallel spins.", "The band gap is indirect, from Γ to the zone-boundary point k = (0.5, 0, 0.5). The least direct gap lies at the zone-boundary point k = (0.5, 0.5, 0). Here k is in the reciprocal axes of the conventional cell."]}, "run_times": {"relaxation_and_ground_state": ["The learned potential PET-MAD, first guess at the structure, which DFT may not use (36 atoms): 23 s on 4 vCPUs (AMD EPYC).", "r²SCAN+rVV10 single point, 3 runs (36 atoms): from 8 s (18 k-points) to 13 s (24 k-points, spin-polarised) on 16 vCPUs, summing to 32 s.", "r²SCAN+rVV10 relaxation, 4 runs (36 atoms): from 8 s (24 k-points, 2 steps) to 25 s (24 k-points, 13 steps) on 16 vCPUs (AMD EPYC), summing to 68 s.", "r²SCAN+rVV10 single point with band energies, 3 runs (36 atoms, 24 k-points): from 7 s (bands at 30 k-points) to 20 s (bands at 107 k-points) on 16 vCPUs (AMD EPYC), summing to 44 s.", "r²SCAN+rVV10+SOC single point with band energies, 2 runs (36 atoms, 18 k-points): 20 s (with a search for the band edges over many further k-points) and 21 s (bands at 12 k-points) on 16 vCPUs (AMD EPYC).", "Together these used 51 vCPU-minutes."]}}